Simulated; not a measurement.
{"formula": "Ca2ScRh4As3", "space_group": "P-4m2", "property": "orbital make-up of the electronic states", "method": {"name": "r²SCAN, with Löwdin's projections of the states", "program": "our DFT code", "known_error": "In our tests on 61 crystals, our DFT code and VASP agreed within 0.05 eV on a centre and 1 point on a share nine times in ten, but another choice of orbitals often changes a share by 10 to 60% of itself, and typically moves a centre by 0.1 eV, or by 0.3 for an early metal's d and 0.7 for a metal's p."}, "notes": ["Our DFT code projects the states on free atoms' orbitals, made orthogonal by Löwdin's method, and our own script averages over energy, so counts and shares are approximate.", "A shell's centre is the mean energy of the middle 80% of its filled states, over all its element's atoms, and its marks are the means around their 10% and 90% points. Its count includes its share of the bonds, so a formally empty shell has one too.", "Energies are from the Fermi level, and states are counted down to −12 eV, or −17 for Sc 3d, As 4s and As 4p. A shell may have gaps between its marks, so its centre is a mean and needn't be a level. Weight in a distant band can pull a mark far out, and the centre too.", "Densities of states are of both spins, and are converged to about 5%, except beside narrow peaks and in dips. Those at the Fermi level are averaged over about 0.1 eV, so beside a steep edge they take in its tail.", "The rest of the states lies in shells that aren't named, such as most elements' outer s, or in no orbital, as between the atoms. Most metals' empty p shells aren't projected on, so their neighbours' counts and shares take in part of that weight.", "The empty d shell of Ca is projected on for the shares, and not for the counts.", "The d shells of Ca and Sc are wide enough to take in part of the neighbours' states, so their weight in the filled states and at the Fermi level can be too high."], "structure": {"cell": {"a": 4.063, "c": 10.961}, "sites": [["Ca", "2g", 0, 0.5, 0.2643], ["Sc", "1a", 0, 0, 0], ["Rh", "1c", 0.5, 0.5, 0.5], ["Rh", "1d", 0, 0, 0.5], ["Rh", "2g", 0, 0.5, 0.8501], ["As", "1b", 0.5, 0.5, 0], ["As", "2g", 0, 0.5, 0.6309]], "relaxed_in": "r²SCAN", "starting_structure": "a calculated one from the Alexandria database"}, "values": {"filled_shells": {"Sc 3d": {"electrons_per_atom": 1.9, "centre_eV": -2.59, "lower_mark_eV": -5.9, "upper_mark_eV": -0.5}, "Rh 4d": {"electrons_per_atom": 8.4, "centre_eV": -2.75, "lower_mark_eV": -5.0, "upper_mark_eV": -1.2}, "As 4s": {"electrons_per_atom": 1.6, "centre_eV": -12.03, "lower_mark_eV": -12.6, "upper_mark_eV": -7.9}, "As 4p": {"electrons_per_atom": 3.8, "centre_eV": -4.27, "lower_mark_eV": -5.9, "upper_mark_eV": -0.9}}, "states_at_the_fermi_level_per_eV_per_atom": 0.44, "mean_states_per_eV_per_atom_in_ranges_from_the_fermi_level": {"−1.5 to 0 eV": 0.5, "−0.3 to 0 eV": 0.49, "0 to 0.3 eV": 0.41, "0 to 1.5 eV": 0.48}, "shares_at_the_fermi_level_percent": {"Rh 4d": 39, "As 4p": 23, "Ca 3d": 12, "Sc 3d": 10, "As 4s": 3, "the rest": 13}, "states_at_the_fermi_level_per_eV_per_atom_of_its_element": {"Ca 3d": 0.27, "Sc 3d": 0.45, "Rh 4d": 0.42, "As 4s": 0.037, "As 4p": 0.33}}, "ground_state": {"method": "r²SCAN", "program": "our DFT code", "energy_above_hull_meV_per_atom": 39, "magnetic_order": "none"}, "notes_on_the_results": {"notes": ["Within 1.5 eV of the Fermi level the density of states, per eV and atom and averaged over about 0.1 eV, is highest (0.86) at the lower end of that range. Within 1.5 eV of the Fermi level it is lowest (0.32) at +1.10 eV."]}, "run_times": {"this_property": ["Our DFT code, r²SCAN single point with density of states, 2 runs (10 atoms, 324 k-points, 1,536-point k-mesh for the density of states): 37 to 41 s each on 16 vCPUs (AMD EPYC).", "Of these, the runs added for the analysis of the shells (methods run: r²SCAN) used 9.9 vCPU-minutes.", "Of these, the runs added for the analysis of the Fermi level (methods run: r²SCAN) used 11 vCPU-minutes.", "A calculation may also rest on runs that weren't added for it."]}}